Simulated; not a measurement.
{"formula": "MgMn5I12", "space_group": "C2/m", "property": "orbital make-up of the electronic states", "method": {"name": "r²SCAN+U+rVV10 (U = 1.7 eV on Mn), with Löwdin's projections of the states", "program": "our DFT code", "known_error": "In our tests on eleven compounds of Cr to Ni, VASP's U, which acts on other orbitals than our DFT code's, gave the d states 1 to 9 points more of the valence edge, in one made the lowest empty state another band's, and moved the d states' centre up by up to 0.4 eV and the anion's p down by up to 0.6 in the five where those were compared, while another choice of orbitals often changes a share by 10 to 60% of itself."}, "notes": ["Our DFT code projects the states on free atoms' orbitals, made orthogonal by Löwdin's method, and our own script averages over energy, so counts and shares are approximate.", "A shell's centre is the mean energy of the middle 80% of its filled states, over all its element's atoms, and its marks are the means around their 10% and 90% points. Its count includes its share of the bonds, so a formally empty shell has one too.", "Energies are from the valence-band top, and states are counted down to −12 eV, or −17 for I 5p. A shell may have gaps between its marks, so its centre is a mean and needn't be a level. Weight in a distant band can pull a mark far out, and the centre too.", "The U lowers the filled states of the shell that it acts on and raises the empty ones, so these figures depend on its size.", "The shares of the highest filled and the lowest empty state are means over any states that are degenerate with them. Those within 0.3 eV can differ, since a flatter band nearby can outweigh that state.", "The rest of the states lies in shells that aren't named, such as most elements' outer s, or in no orbital, as between the atoms. Most metals' empty p shells aren't projected on, so their neighbours' counts and shares take in part of that weight.", "These states are calculated without spin–orbit coupling, which would split I 5p.", "The remaining notes are on the crystal's structure and ground state.", "In our tests on five chlorides and bromides, the gap in r²SCAN with a U was up to 1.5 eV too narrow.", "With spin–orbit coupling a gap in r²SCAN+U+rVV10 is usually too narrow, so it needn't be nearer the real one than the gap without.", "r²SCAN+U+rVV10 can choose the wrong magnetic order, or give one to a crystal that really has none."], "caution": "The crystal's structure or ground state is in some doubt; see the notes after the results.", "structure": {"cell": {"a": 7.18, "b": 12.439, "c": 13.928, "beta": 99.89}, "sites": [["Mg", "2a", 0, 0, 0], ["Mn", "2d", 0, 0.5, 0.5], ["Mn", "4g", 0, 0.3333, 0], ["Mn", "4h", 0, 0.1667, 0.5], ["I", "4i", 0.1262, 0, 0.3785], ["I", "4i", 0.293, 0, 0.8784], ["I", "8j", 0.1262, 0.3333, 0.3785], ["I", "8j", 0.2073, 0.1668, 0.1216]], "relaxed_in": "r²SCAN+U+rVV10 (U = 1.7 eV on Mn)", "starting_structure": "a guess, made by putting other elements into another crystal's structure, and relaxing or resizing it with learned potentials"}, "values": {"filled_shells": {"Mn 3d": {"electrons_per_atom": 5.2, "centre_eV": -3.93, "lower_mark_eV": -4.4, "upper_mark_eV": -2.0}, "I 5p": {"electrons_per_atom": 5.5, "centre_eV": -2.02, "lower_mark_eV": -3.8, "upper_mark_eV": -0.6}}, "shares_within_0.3_eV_of_the_valence_band_top_percent": {"I 5p": 87, "Mn 3d": 12, "the rest": 1}, "shares_within_0.3_eV_of_the_conduction_band_bottom_percent": {"Mn 3d": 81, "I 5p": 1, "the rest": 18}, "shares_of_the_highest_filled_state_percent": {"I 5p": 87, "Mn 3d": 12}, "shares_of_the_lowest_empty_state_percent": {"Mn 3d": 80, "I 5p": 1, "the rest": 19}, "other_spins_edge_below_the_valence_band_top_eV": 0.16, "other_spins_edge_above_the_conduction_band_bottom_eV": 0.15, "top_and_bottom_have_opposite_spins": true}, "ground_state": {"method": "r²SCAN+U+rVV10", "program": "our DFT code", "energy_above_hull_meV_per_atom": 0, "magnetic_order": "ferrimagnetic", "kind_of_order_is_decided_in_this_method": false}, "notes_on_the_results": {"notes": ["The remaining notes are on the crystal's structure and ground state.", "The magnetic order is undecided, since the lowest states are too close to rank with confidence.", "The ground state's band edges weren't searched for again with spin–orbit coupling, so its gap with that may be too wide."]}, "run_times": {"this_property": ["Our DFT code, r²SCAN+U+rVV10 single point with density of states (18 atoms, 48 k-points, 324-point k-mesh for the density of states, spin-polarised): 2.7 min on 16 vCPUs (Intel Xeon)."]}}